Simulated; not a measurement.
{"formula": "Ba2AuScO4", "space_group": "P4/mmm", "property": "spin–orbit splittings at the band edges", "method": {"name": "r²SCAN with spin–orbit coupling", "program": "dft", "known_error": "In our tests on 11 semiconductors with no atom heavier than tellurium, r²SCAN's split-off energies were typically 5% under the measured ones (in Carrier and Wei, arXiv:cond-mat/0403409), while its gaps are usually too narrow, and its spin splittings have had only one test against measurement (Sakano et al., arXiv:1205.3005)."}, "notes": ["The bands, and so the gap, were made self-consistent with spin–orbit coupling, with no atom moved.", "The crystal has an inversion, which with time reversal keeps every level twofold, so no band's spins are split.", "The remaining notes are on the crystal's structure and ground state.", "In our tests on compounds of Rh, Ir, Pd, Pt or Au with oxygen or a halogen, the gap in r²SCAN was typically 30 to 50% narrower than HSE06's, which may itself be too wide.", "With spin–orbit coupling a gap in r²SCAN is usually too narrow, so it needn't be nearer the real one than the gap without."], "structure": {"cell": {"a": 4.127, "c": 8.333}, "sites": [["Ba", "2g", 0, 0, 0.2758], ["Au", "1c", 0.5, 0.5, 0], ["Sc", "1d", 0.5, 0.5, 0.5], ["O", "2e", 0, 0.5, 0.5], ["O", "2h", 0.5, 0.5, 0.2393]], "relaxed_in": "r²SCAN", "starting_structure": "a calculated one, made by putting other elements into a structure from the Materials Project or the Crystallography Open Database and relaxing it with the learned potential PET-OMat"}, "values": {"r²SCAN_gap_without_the_coupling_eV": 2.22, "r²SCAN_gap_with_the_coupling_eV": 2.07, "valence_top_at": "Z", "conduction_bottom_at": "X", "valence_spin_splitting_meV": 0, "valence_spin_splitting_coefficient_α_eV_Å": 0, "conduction_spin_splitting_meV": 0, "conduction_spin_splitting_coefficient_α_eV_Å": 0}, "ground_state": {"method": "r²SCAN", "program": "dft", "energy_above_hull_meV_per_atom": 0, "magnetic_order": "none"}, "notes_on_the_results": {"notes": ["Without the coupling, neither edge is a threefold level that lies clear of the other bands, so no split-off energy is given."]}, "run_times": {"this_property": ["r²SCAN+SOC single point with band energies (8 atoms, 64 k-points, with a search for the band edges over many further k-points): 8 s on 16 vCPUs (AMD EPYC)."]}}